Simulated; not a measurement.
{"formula": "Eu3CdO", "space_group": "Pm-3m", "property": "plasma frequency and Fermi velocity", "method": {"name": "r²SCAN+rVV10", "program": "The DFT code and BoltzTraP2 26.3.1", "known_error": "In our tests on 28 metals, its plasma frequencies missed the measured ones by 13% in the median and were mostly too high, most of all in the magnets Fe and FeSn, at 1.7 and 2.6 times the measured."}, "notes": ["BoltzTraP2 interpolated the bands from 84 irreducible k-points. The sums over the Fermi surface are at 300 K, without spin–orbit coupling. The plasma frequency is Drude's, unscreened. All electrons are taken to have one mean free path λ, which isn't calculated. Correlations that make electrons heavier are left out.", "These are the figures of the magnetic order that is given, and can change much with that order.", "The remaining notes are on the crystal's structure and ground state.", "r²SCAN puts Eu's filled 4f levels too high, which narrows the gap of a compound of divalent Eu or closes it, and its volume can be 5% too small. It also binds trivalent Eu too weakly, by about 0.6 eV for each Eu atom beyond its usual error, in our test against measurement."], "caution": "The crystal's structure or ground state is in some doubt; see the notes after the results.", "structure": {"cell": {"a": 5.003}, "sites": [["Eu", "3c", 0, 0.5, 0.5], ["Cd", "1a", 0, 0, 0], ["O", "1b", 0.5, 0.5, 0.5]], "relaxed_in": "r²SCAN+rVV10", "starting_structure": "a calculated one from the Alexandria database"}, "values": {"plasma_frequency_eV": 2.88, "rms_fermi_velocity_1e5_m_per_s": 2.35, "resistivity_times_mean_free_path_1e-16_ohm_m2": 22.2, "spin_polarisation_of_current_percent": -73}, "ground_state": {"method": "r²SCAN+rVV10", "program": "dft", "energy_above_hull_meV_per_atom": 0, "magnetic_order": "ferromagnetic"}, "notes_on_the_results": {"notes": ["The mean plasma frequency is 1.05 eV for the majority spin and 2.68 eV for the minority spin, which add in squares. In these sums the two spins have 1.14 and 0.30 states per eV and atom, with root-mean-square velocities of 0.97 and 4.80 × 10⁵ m/s. With one relaxation time, the current's spin polarisation is 73%, in favour of the minority spin.", "The remaining notes are on the crystal's structure and ground state.", "r²SCAN+rVV10 can choose the wrong magnetic order in a metal."]}, "run_times": {"this_property": ["r²SCAN+rVV10 single point with band energies (5 atoms, 1,024 k-points, bands at 35 k-points, spin-polarised): 14 s on 4 vCPUs (AMD EPYC).", "r²SCAN+rVV10 single point with band energies, 2 runs (5 atoms, 1,024 k-points, spin-polarised): 7 s (bands at 84 k-points) and 12 s (bands at 320 k-points) on 16 vCPUs (AMD EPYC).", "BoltzTraP2, band interpolation and Boltzmann transport, 2 runs (5 atoms, 22 bands): 19 s (35 irreducible k-points) and 19 s (84 irreducible k-points) on 4 vCPUs (AMD EPYC).", "Together these used 8.5 vCPU-minutes."]}}